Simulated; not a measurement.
{"property": "migration barrier, by several methods", "host": "In2O3", "host_structure": "bixbyite", "defect": "interstitial Al", "charge": 3, "unpaired_electrons": 0, "definition": "The highest point of the lowest path that was found on which the guest can travel without end in at least one direction, counted from the defect's lowest form (a form is a relaxed local minimum), at a fixed charge and spin. As for diffusion in equilibrium, the path needn't pass through that form, though a guest that starts there has to get out of it first. The guest may take a host atom's site while that atom stays beside it (within 3.3 Å for the lowest form, unless the path has a lower one, and about 4.7 Å on the way, or 0.3 Å more in the larger cell). It leaves out the energy to form the defect, and any trapping at others. That path is r²SCAN's, for travel in all three dimensions. A rough first look in r²SCAN tried the charges +3 and +1, and set aside +1, for which it had no lowest form that held its carriers. This one was taken as the only one left. It needn't be the stable one at a given Fermi level.", "in_every_method": "The structures are r²SCAN's, in fixed supercells on the host's r²SCAN lattice, and the other methods' values are at those. A method shares the doubts of those that it builds on. There is no zero-point, thermal or spin–orbit term, and the two functionals have no added dispersion term. The values are for supercells with no spin polarisation, and a state with opposite moments on two parts of the defect can be lower. A charged cell has a uniform background, and no correction, which would nearly cancel in a barrier.", "check_against_measurements": "The only measured barriers of interstitials in oxides were of H, Li and He in TiO₂, SnO₂ and In₂O₃. The methods agreed far better with each other than with those. The search can miss a lower form or path, which no later method would mend, and a measured barrier can include trapping or be along a harder direction.", "methods": [{"method": "r²SCAN", "program": "dft", "how": "Plane-wave PAW DFT, on the host's r²SCAN lattice, with the supercell fixed and all atoms free. Forms were relaxed from many starts and joined by climbing-image elastic bands, in r²SCAN at 420 eV, in 80 sites with one mean-value k-point. The search then went on from its low forms and hops in 320 sites with one mean-value k-point. In all it took 97 relaxations and 49 bands in r²SCAN. r²SCAN's barrier is from single points on the deciding structures, at 520 eV with 2×2×2 k-points. Those runs were made earlier, and aren't among the times below.", "known_error": "It missed 5 measured barriers in oxides by 0.42 eV on average (at worst 1.16 too low).", "barrier_eV": 1.59}, {"method": "HSE06", "program": "dft", "how": "r²SCAN's value, plus the change from r²SCAN to HSE06 in self-consistent single points, in 80 sites at 520 eV with one mean-value k-point.", "known_error": "It missed 5 measured barriers in oxides by 0.44 eV on average (at worst 1.17 too low).", "barrier_eV": 1.75}, {"method": "RPA+ on r²SCAN's orbitals", "program": "dft", "how": "r²SCAN's value, plus the change from r²SCAN to exact exchange with random-phase correlation and a local short-range correction, evaluated once on r²SCAN's orbitals. That is for the whole cell of 80 sites at 500 eV, without the cores' correlation, at the one k-point (½, ½, 0).", "known_error": "It missed 5 measured barriers in oxides by 0.47 eV on average (at worst 1.16 too low). Another k-point moved its change by up to 0.24 eV in a test with a small gap, and by 0.03 or less in four others.", "barrier_eV": 1.6, "each_run_with_its_scf": ["19.3 minutes on 32 vCPUs, with 23 GiB", "18.4 minutes on 32 vCPUs, with 23 GiB"]}, {"method": "RPA+ on HSE06's orbitals", "program": "dft", "how": "HSE06's value, plus the change from HSE06 to exact exchange with random-phase correlation and a local short-range correction, evaluated once on HSE06's orbitals. That is for the whole cell of 80 sites at 500 eV, without the cores' correlation, at the one k-point (½, ½, 0).", "known_error": "It missed 5 measured barriers in oxides by 0.47 eV on average (at worst 1.16 too low). Other k-points moved its change by up to 0.05 eV in five hops in Si and Ge.", "barrier_eV": 1.63, "each_run_with_its_scf": ["24.5 minutes on 32 vCPUs, with 27 GiB", "22.6 minutes on 32 vCPUs, with 27 GiB"]}, {"method": "CCSD(T) embedded in RPA+", "program": "dft", "how": "The value in RPA+ on HSE06's orbitals, plus the change when coupled cluster with singles, doubles and perturbative triples replaces it for 32 electrons on and around 1 Al and 4 O, in the same cell and at the same k-point. It keeps about 8 to 11 virtual natural orbitals for each occupied one, with an MP2 correction for more. The rest of the crystal stays in RPA+.", "known_error": "It missed 5 measured barriers in oxides by 0.46 eV on average (at worst 1.13 too low). A larger region or more virtual orbitals moved it by up to 0.03 eV in five simple closed-shell hops.", "barrier_eV": 1.64, "each_run_with_its_scf_and_rpa": ["44.2 minutes on 32 vCPUs, with 31 GiB", "33.0 minutes on 32 vCPUs, with 29 GiB"]}], "warnings_in_those_runs": {"correlation_precision": "With these settings, the correlated method runs partly below double precision."}, "structures": {"about": "r²SCAN's places in the smaller cell, in Å, of the atoms near the change, at the minimum and then at the saddle, where like atoms are paired by nearness. The saddle needn't lie beside the minimum, so the arrows needn't show a single hop, and an atom's periodic image may be nearer to the guest than the place that is shown. A star marks CCSD(T)'s region.", "unit_cell_ang": [[10.157, 0.0, 0.0], [0.0, 10.157, 0.0], [0.0, 0.0, 10.157]], "supercell_ang": [[0.0, 10.157, 0.0], [10.157, 0.0, 0.0], [0.0, 0.0, -10.157]], "atoms": ["Al* 0.00 0.00 0.00 → 0.60 -0.38 -0.69", "O* -0.92 -1.02 -1.05 → -0.92 -0.99 -1.13", "O* 1.11 0.98 -0.98 → 1.26 1.11 -1.18", "O* 0.92 -1.02 1.06 → 0.97 -0.98 0.87", "O* -1.11 0.98 0.98 → -1.34 1.33 1.15", "In 0.00 -2.78 0.00 → -0.08 -2.85 0.07", "In 2.76 0.46 0.37 → 2.85 0.55 0.43", "In -0.10 0.48 -2.77 → -0.27 0.69 -3.01", "In 0.00 2.72 0.00 → -0.01 2.64 0.00", "O -1.39 1.78 -1.56 → -1.37 1.80 -1.60", "O 1.39 1.78 1.56 → 1.43 1.78 1.51", "In 0.10 0.48 2.77 → 0.03 0.44 2.58", "In -2.76 0.46 -0.37 → -2.63 0.44 -0.32", "O 1.31 -1.00 -3.52 → 1.24 -0.92 -3.44", "O 1.35 -3.33 -1.58 → 1.30 -3.25 -1.55", "O 3.68 -0.55 -1.21 → 3.64 -0.54 -1.18"]}, "run_times": ["r²SCAN single point, in the DFT code, 2 runs (81 atoms): 12 s each on 16 vCPUs (AMD EPYC).", "HSE06 single point, in the DFT code, 2 runs (81 atoms): 45 to 55 s each on 16 vCPUs (AMD EPYC).", "RPA+ single point on r²SCAN's orbitals, in the DFT code, 2 runs (81 atoms): 1,103 to 1,159 s each on 32 vCPUs (AMD EPYC).", "RPA+ single point on HSE06's orbitals, in the DFT code, 2 runs (81 atoms): 1,360 to 1,470 s each on 32 vCPUs (AMD EPYC).", "CCSD(T) within RPA+ single point on HSE06's orbitals, in the DFT code, 2 runs (81 atoms): 1,981 to 2,651 s each on 32 vCPUs (AMD EPYC)."]}